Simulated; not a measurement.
{"formula": "La2Rh3AuSn4", "space_group": "P-4m2", "property": "band gap", "method": {"name": "HSE06, without phonons or spin–orbit coupling", "program": "dft", "known_error": "In our tests HSE06 closed several narrow gaps, of up to 0.3 eV, and an optical one of 0.75 eV. A zero can also be false where the real crystal has a lower symmetry."}, "values": {"band_gap_eV": 0.0, "band_gap_with_spin_orbit_eV": null}, "structure": {"cell": {"a": 4.608, "c": 10.581}, "sites": [["La", "2g", 0, 0.5, 0.2499], ["Rh", "1a", 0, 0, 0], ["Rh", "2g", 0, 0.5, 0.624], ["Au", "1b", 0.5, 0.5, 0], ["Sn", "1c", 0.5, 0.5, 0.5], ["Sn", "1d", 0, 0, 0.5], ["Sn", "2g", 0, 0.5, 0.8664]], "relaxed_in": "r²SCAN", "starting_structure": "a calculated one from the Alexandria database"}, "ground_state": {"method": "r²SCAN", "program": "dft", "energy_above_hull_meV_per_atom": 33, "band_gap_eV": 0.0, "band_gap_with_spin_orbit_eV": 0.0, "magnetic_order": "none"}, "notes_on_the_results": {"notes": ["HSE06 with spin–orbit coupling wasn't run, since so plain a metal would have no gap with it either."]}, "run_times": {"this_property": ["HSE06 single point with band energies (10 atoms, 64 k-points, bands at 3 k-points): 30 s on 16 vCPUs (AMD EPYC)."]}}